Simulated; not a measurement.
{"series": "decomposition of an adsorbed fragment, as the face changes (reaction: OH* → O* + H*; crystal: AlN; cover of the other sites: none; other atom's group: H; at two bonded surface atoms (Al–OH and N–H))", "what_changes": "the face", "about": "These values are gathered from the members' own records, and the series may have further members that aren't given here. A pair of members is compared in the methods that have both. The methods disagree on it if two put it in opposite orders, each by more than any stated margin, and it's otherwise too close to tell if one is within that margin. Signs are counted likewise. A percentage is null where the mean size is within the margin. Agreement between methods doesn't show that they're right.", "quantities": [{"quantity": "the barrier from the lowest earlier minimum on the surface to the saddle, in eV", "methods_and_checks": ["Plane-wave PAW DFT on slabs in VASP 6.6.1, with no zero-point terms. A learned potential proposed the structures, r²SCAN+rVV10 converged them, and any other method is a single point on those. This sort of step missed our check against measurements. Against a barrier that we estimated from the measured lifetime of SiH₃ on Si(001) and an assumed prefactor, with zero-point terms added and the lowest of our mechanisms, r²SCAN+rVV10 was 0.34 eV too low (36% of its size). On the same structures the error was 0.34 eV (37%) in HSE06-D3(BJ), 0.53 eV (56%) in rev-vdW-DF2, 0.40 eV (43%) in RPBE. These checks, and any counts of repeated searches, are from calculations in our DFT code, another code. On our DFT code's structures for 81 cases, VASP's barriers and energies differed from that code's by a mean 0.016 eV in r²SCAN+rVV10 (1.4% of their mean size), by 0.009 eV or less in HSE06-D3(BJ) and RPBE (under 1%), and by 0.031 eV in rev-vdW-DF2 (3%). In the 38 quickest of 64 cases that were repeated whole, r²SCAN+rVV10's values differed by a median 0.013 eV (1%). But three of those searches ended with another path or site, and had values up to fourfold, or 1.5 eV, apart. RPBE has no dispersion term, so can put a state that dispersion binds, as it does a large adsorbed molecule, far too high. The methods' agreement is therefore also counted without it."], "members": [{"member": "(10-10)", "r²SCAN+rVV10": 1.29, "HSE06-D3(BJ)": 1.37, "rev-vdW-DF2": 1.18, "RPBE": 1.29}, {"member": "(11-20)", "r²SCAN+rVV10": 1.37, "HSE06-D3(BJ)": 1.4, "rev-vdW-DF2": 1.26, "RPBE": 1.38}], "agreement": {"margin": 0.03, "all methods but RPBE": {"on_each_member's_sign": {"agree": 2, "disagree": 0}, "on_each_pair's_order": {"agree": 0, "disagree": 0, "too_close_to_tell": 1}}, "all methods": {"on_each_member's_sign": {"agree": 2, "disagree": 0}, "on_each_pair's_order": {"agree": 0, "disagree": 0, "too_close_to_tell": 1}}, "HSE06-D3(BJ) against r²SCAN+rVV10": {"on_each_member's_sign": {"agree": 2, "disagree": 0}, "on_each_pair's_order": {"agree": 0, "disagree": 0, "too_close_to_tell": 1}, "mean_difference": 0.055, "mean_absolute_difference_as_percent_of_the_mean_size": 4.1, "mean_absolute_difference_in_changes_between_members_as_percent_of_their_mean_size": 62.5}, "rev-vdW-DF2 against r²SCAN+rVV10": {"on_each_member's_sign": {"agree": 2, "disagree": 0}, "on_each_pair's_order": {"agree": 1, "disagree": 0}, "mean_difference": -0.11, "mean_absolute_difference_as_percent_of_the_mean_size": 8.3, "mean_absolute_difference_in_changes_between_members_as_percent_of_their_mean_size": 0.0}, "RPBE against r²SCAN+rVV10": {"on_each_member's_sign": {"agree": 2, "disagree": 0}, "on_each_pair's_order": {"agree": 1, "disagree": 0}, "mean_difference": 0.005, "mean_absolute_difference_as_percent_of_the_mean_size": 0.4, "mean_absolute_difference_in_changes_between_members_as_percent_of_their_mean_size": 12.5}}}, {"quantity": "the largest rise on the whole way from the reactants to the products, any desorption included, in eV", "methods_and_checks": ["Plane-wave PAW DFT on slabs in VASP 6.6.1, with no zero-point terms. A learned potential proposed the structures, r²SCAN+rVV10 converged them, and any other method is a single point on those. This sort of step missed our check against measurements. Against a barrier that we estimated from the measured lifetime of SiH₃ on Si(001) and an assumed prefactor, with zero-point terms added and the lowest of our mechanisms, r²SCAN+rVV10 was 0.34 eV too low (36% of its size). On the same structures the error was 0.34 eV (37%) in HSE06-D3(BJ), 0.53 eV (56%) in rev-vdW-DF2, 0.40 eV (43%) in RPBE. These checks, and any counts of repeated searches, are from calculations in our DFT code, another code. On our DFT code's structures for 81 cases, VASP's barriers and energies differed from that code's by a mean 0.016 eV in r²SCAN+rVV10 (1.4% of their mean size), by 0.009 eV or less in HSE06-D3(BJ) and RPBE (under 1%), and by 0.031 eV in rev-vdW-DF2 (3%). In the 38 quickest of 64 cases that were repeated whole, r²SCAN+rVV10's values differed by a median 0.013 eV (1%). But three of those searches ended with another path or site, and had values up to fourfold, or 1.5 eV, apart. RPBE has no dispersion term, so can put a state that dispersion binds, as it does a large adsorbed molecule, far too high. The methods' agreement is therefore also counted without it."], "members": [{"member": "(10-10)", "r²SCAN+rVV10": 1.29, "HSE06-D3(BJ)": 1.37, "rev-vdW-DF2": 1.18, "RPBE": 1.29}, {"member": "(11-20)", "r²SCAN+rVV10": 1.37, "HSE06-D3(BJ)": 1.4, "rev-vdW-DF2": 1.26, "RPBE": 1.38}], "agreement": {"margin": 0.03, "all methods but RPBE": {"on_each_member's_sign": {"agree": 2, "disagree": 0}, "on_each_pair's_order": {"agree": 0, "disagree": 0, "too_close_to_tell": 1}}, "all methods": {"on_each_member's_sign": {"agree": 2, "disagree": 0}, "on_each_pair's_order": {"agree": 0, "disagree": 0, "too_close_to_tell": 1}}, "HSE06-D3(BJ) against r²SCAN+rVV10": {"on_each_member's_sign": {"agree": 2, "disagree": 0}, "on_each_pair's_order": {"agree": 0, "disagree": 0, "too_close_to_tell": 1}, "mean_difference": 0.055, "mean_absolute_difference_as_percent_of_the_mean_size": 4.1, "mean_absolute_difference_in_changes_between_members_as_percent_of_their_mean_size": 62.5}, "rev-vdW-DF2 against r²SCAN+rVV10": {"on_each_member's_sign": {"agree": 2, "disagree": 0}, "on_each_pair's_order": {"agree": 1, "disagree": 0}, "mean_difference": -0.11, "mean_absolute_difference_as_percent_of_the_mean_size": 8.3, "mean_absolute_difference_in_changes_between_members_as_percent_of_their_mean_size": 0.0}, "RPBE against r²SCAN+rVV10": {"on_each_member's_sign": {"agree": 2, "disagree": 0}, "on_each_pair's_order": {"agree": 1, "disagree": 0}, "mean_difference": 0.005, "mean_absolute_difference_as_percent_of_the_mean_size": 0.4, "mean_absolute_difference_in_changes_between_members_as_percent_of_their_mean_size": 12.5}}}, {"quantity": "the reaction energy, in eV", "methods_and_checks": ["Plane-wave PAW DFT on slabs in VASP 6.6.1, with no zero-point terms. A learned potential proposed the structures, r²SCAN+rVV10 converged them, and any other method is a single point on those. This sort of step missed our check against measurements. Against a barrier that we estimated from the measured lifetime of SiH₃ on Si(001) and an assumed prefactor, with zero-point terms added and the lowest of our mechanisms, r²SCAN+rVV10 was 0.34 eV too low (36% of its size). On the same structures the error was 0.34 eV (37%) in HSE06-D3(BJ), 0.53 eV (56%) in rev-vdW-DF2, 0.40 eV (43%) in RPBE. These checks, and any counts of repeated searches, are from calculations in our DFT code, another code. On our DFT code's structures for 81 cases, VASP's barriers and energies differed from that code's by a mean 0.016 eV in r²SCAN+rVV10 (1.4% of their mean size), by 0.009 eV or less in HSE06-D3(BJ) and RPBE (under 1%), and by 0.031 eV in rev-vdW-DF2 (3%). In the 38 quickest of 64 cases that were repeated whole, r²SCAN+rVV10's values differed by a median 0.013 eV (1%). But three of those searches ended with another path or site, and had values up to fourfold, or 1.5 eV, apart. RPBE has no dispersion term, so can put a state that dispersion binds, as it does a large adsorbed molecule, far too high. The methods' agreement is therefore also counted without it."], "members": [{"member": "(10-10)", "r²SCAN+rVV10": 0.16, "HSE06-D3(BJ)": 0.22, "rev-vdW-DF2": 0.1, "RPBE": 0.15}, {"member": "(11-20)", "r²SCAN+rVV10": 1.23, "HSE06-D3(BJ)": 1.25, "rev-vdW-DF2": 1.13, "RPBE": 1.23}], "agreement": {"margin": 0.03, "all methods but RPBE": {"on_each_member's_sign": {"agree": 2, "disagree": 0}, "on_each_pair's_order": {"agree": 1, "disagree": 0}}, "all methods": {"on_each_member's_sign": {"agree": 2, "disagree": 0}, "on_each_pair's_order": {"agree": 1, "disagree": 0}}, "HSE06-D3(BJ) against r²SCAN+rVV10": {"on_each_member's_sign": {"agree": 2, "disagree": 0}, "on_each_pair's_order": {"agree": 1, "disagree": 0}, "mean_difference": 0.04, "mean_absolute_difference_as_percent_of_the_mean_size": 5.8, "mean_absolute_difference_in_changes_between_members_as_percent_of_their_mean_size": 3.7}, "rev-vdW-DF2 against r²SCAN+rVV10": {"on_each_member's_sign": {"agree": 2, "disagree": 0}, "on_each_pair's_order": {"agree": 1, "disagree": 0}, "mean_difference": -0.08, "mean_absolute_difference_as_percent_of_the_mean_size": 11.5, "mean_absolute_difference_in_changes_between_members_as_percent_of_their_mean_size": 3.7}, "RPBE against r²SCAN+rVV10": {"on_each_member's_sign": {"agree": 2, "disagree": 0}, "on_each_pair's_order": {"agree": 1, "disagree": 0}, "mean_difference": -0.005, "mean_absolute_difference_as_percent_of_the_mean_size": 0.7, "mean_absolute_difference_in_changes_between_members_as_percent_of_their_mean_size": 0.9}}}]}